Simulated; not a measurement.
{"formula": "RbUBr5", "space_group": "C2/c", "property": "refractive index and optical absorption", "method": {"name": "r²SCAN+U by independent particles, moved to HSE06's gap, without excitons, local fields, phonons or spin–orbit coupling", "program": "dft", "known_error": "We have no test on magnets, and in our tests on 54 other crystals with direct gaps over 1.2 eV, it missed the refractive index measured below the gap by 3% on average."}, "notes": ["In a magnet one shift for all transitions is crude, and those within an ion's own shell, which colour many such crystals, are missing. With uranium, spin–orbit coupling could lower the edge by anything from almost nothing to about 1.2 eV, and no value from this spectrum is corrected for that. If p, d or f levels of uranium form a band edge, spin–orbit coupling mixes them, which can brighten a weak or forbidden transition, though not one that parity forbids, and can shrink the spread between polarisations. r²SCAN+U misplaces the f levels of uranium, so the transitions from or to them are unreliable.", "Spin–orbit coupling, which is left out, splits a partly filled f shell, and may change the gap and this spectrum markedly.", "The onsets share the error of HSE06's gap. We have no test on such magnets, and in our tests on four magnetic dioxides of actinides HSE06 missed the measured gap by 0.3 eV on average.", "The remaining notes are on the crystal's structure and ground state.", "The ground state's moments on uranium are the spins alone, without the orbital moments that spin–orbit coupling brings. The real moments on uranium, and their order, may be quite different, or they may vanish.", "In our tests on UO₂, CeO₂ and CeF₃, the gap in r²SCAN+U was about 1 to 3 eV too narrow (against the measured gaps in Chen and Kaltsoyannis, J. Phys. Chem. C 126, 11426, 2022; Lukens et al., Chemical Science, 2023; and Itoh et al., Journal of Luminescence, 2009).", "With spin–orbit coupling a gap in r²SCAN+U is usually too narrow, so it needn't be nearer the real one than the gap without.", "r²SCAN+U can choose the wrong magnetic order, or give one to a crystal that really has none."], "caution": "The crystal's structure or ground state is in some doubt; see the notes after the results.", "structure": {"cell": {"a": 12.788, "b": 8.422, "c": 11.529, "beta": 113.74}, "sites": [["Rb", "4e", 0, 0.4792, 0.25], ["U", "4a", 0, 0, 0], ["Br", "4e", 0, 0.0573, 0.25], ["Br", "8f", 0.1016, 0.2941, 0.023], ["Br", "8f", 0.2071, 0.142, 0.6189]], "relaxed_in": "r²SCAN+U (U = 1 eV on uranium)", "starting_structure": "a calculated one from the Alexandria database"}, "values": {"refractive_index_at_long_wavelengths": 1.75, "electronic_permittivity": 3.08, "refractive_index_at_589_nm": 1.8, "refractive_index_at_589_nm_by_polarisation": {"at 13° from c": 1.75, "along b": 1.81, "at 37° from a": 1.83}, "birefringence_at_long_wavelengths": 0.07, "birefringence_at_589_nm": 0.082, "abbe_number": 23, "onset_of_direct_absorption_at_1_per_μm_eV": 3.73, "onset_above_band_gap_eV": 0.53, "onset_of_direct_absorption_at_10_per_μm_eV": 4.15, "direct_absorption_at_589_nm_per_μm": 0, "efficiency_of_an_ideal_solar_cell_0.5_μm_thick_by_direct_absorption_percent": 0.6}, "ground_state": {"method": "r²SCAN+U", "program": "dft", "energy_above_hull_meV_per_atom": 36, "magnetic_order": "antiferromagnetic", "kind_of_order_is_decided_in_this_method": false}, "notes_on_the_results": {"notes": ["Every transition is moved up by 1.33 eV, which makes the least direct gap 3.25 eV, as in HSE06. The band gap in HSE06 is 3.20 eV, and without phonons nothing is absorbed between the two.", "The transition across r²SCAN+U's least direct gap, at Γ, is forbidden or nearly so: its Kane energy 2|p|²/m is under 0.01 eV. The first transition at that point whose mean Kane energy is 1 eV or more lies 2.88 eV higher.", "Direct absorption that is under 1 per μm, but can still matter in a thick piece, begins at the least direct gap of 3.25 eV.", "Some polarisation reaches 1 per μm at 3.54 eV, and at 4.05 eV all of them do, a spread of 0.51 eV. The first polarisation lies along b and the last along c, 90° apart. In between, the strongest absorption falls back to 0.03 per μm, at 3.68 eV.", "Up to 10 eV, the mean ε₂, smoothed by 0.1 eV, has peaks of 0.91 at 4.2 eV, 2.4 at 6.3 eV, 3.6 at 7.2 eV and 1.9 at 8.3 eV.", "Sunlight (AM1.5G) offers 1.1 mA/cm² above the band gap of 3.20 eV, of which a film 500 nm thick on a mirror, with no reflection at its front, absorbs 0.2 by direct transitions. With only the radiative loss of a perfect absorber with that gap, a film's efficiency would be 0.6%.", "The remaining notes are on the crystal's structure and ground state.", "The magnetic order is undecided, since the lowest states are too close to rank with confidence.", "The gap depends on the order: in r²SCAN+U and on the same k-points, another state, with a net moment of 2.0 μB per formula unit, has a gap that is 0.12 eV narrower."]}, "run_times": {"this_property": ["HSE06 single point with band energies (14 atoms, 15 k-points, bands at 5 k-points, spin-polarised): 38 min on 16 vCPUs (Intel Xeon).", "HSE06 single point with band energies (14 atoms, 15 k-points, bands at 7 k-points, spin-polarised): 25 min on 32 vCPUs (Intel Xeon).", "PBEsol+U single point, 2 runs (14 atoms, 9 k-points, spin-polarised): 23 s to 3.5 min each on 4 vCPUs (Intel Xeon).", "PBEsol+U search for the lowest filling of the orbitals (14 atoms, 9 k-points, spin-polarised, light settings): 4.2 min on 4 vCPUs (Intel Xeon).", "r²SCAN+U single point with independent-particle optics, 2 runs (14 atoms, 75 k-points, spin-polarised): 2.6 min (1 k-point for the optics, 55 empty bands) and 18 min (119 empty bands, k·p interpolation between the k-points) on 16 vCPUs (Intel Xeon).", "Together these used 29 vCPU-hours."]}}